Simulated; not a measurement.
{"formula": "La2PtCu2", "space_group": "C2/m", "property": "electric field gradients and quadrupole couplings", "method": {"name": "r²SCAN", "program": "dft", "known_error": "These runs use's own PAW data, which differ from the ground state's."}, "notes": ["The gradients are for atoms at rest. Vzz is the tensor's principal value of largest size. A coupling is the size of eQVzz/h, for the isotope's tabulated quadrupole moment Q (Stone, IAEA, INDC(NDS)-0833, 2021). A site's number counts its element's sites in the structure's order.", "Spin–orbit coupling is left out, which can move the gradients at and beside Pt. In our tests it moved some heavy elements' by next to nothing, and Bi's in Bi₂Se₃ by over half.", "We haven't compared a gradient at Pt with measurement, so the known error doesn't cover it."], "caution": "Some of these results are doubtful; see the notes after them.", "values": {"sites": {"La1": {"Vzz_1e21_V_per_m2": -3.89, "asymmetry": 0.22, "isotope": "139La", "quadrupole_coupling_size_MHz": 19.4, "highest_NQR_line_MHz": 4.13}, "La2": {"Vzz_1e21_V_per_m2": 6.43, "asymmetry": 0.35, "isotope": "139La", "quadrupole_coupling_size_MHz": 32.0, "highest_NQR_line_MHz": 6.77}, "Pt": {"Vzz_1e21_V_per_m2": -28.1, "asymmetry": 0.98}, "Cu1": {"Vzz_1e21_V_per_m2": 7.39, "asymmetry": 0.27, "isotope": "63Cu", "quadrupole_coupling_size_MHz": 39.3, "highest_NQR_line_MHz": 19.9}, "Cu2": {"Vzz_1e21_V_per_m2": -5.34, "asymmetry": 0.22, "isotope": "63Cu", "quadrupole_coupling_size_MHz": 28.4, "highest_NQR_line_MHz": 14.3}}}, "structure": {"cell": {"a": 10.782, "b": 4.178, "c": 11.597, "beta": 117.2}, "sites": [["La", "4i", 0.0583, 0, 0.3617], ["La", "4i", 0.1998, 0, 0.1149], ["Pt", "4i", 0.2665, 0, 0.6862], ["Cu", "4i", 0.3791, 0, 0.4215], ["Cu", "4i", 0.488, 0, 0.1073]], "relaxed_in": "r²SCAN", "starting_structure": "a calculated one from the Alexandria database"}, "ground_state": {"method": "r²SCAN", "program": "dft", "energy_above_hull_meV_per_atom": 53, "magnetic_order": "none"}, "notes_on_the_results": {"notes": ["By Löwdin's projections in the DFT code, Pt's d orbitals hold 9.06 electrons, and dxy + dx²−y² − (dxz + dyz)/2 − dz² is −0.02, with z along the axis of Vzz. These counts move charge from anions to cations, so they compare only between sites with like neighbours, and to about 0.03 electron. A positive imbalance makes Vzz more positive, but uneven p orbitals, which aren't counted, often outweigh it.", "The gradient at Pt is what is left of large parts that cancel.", "At La1, La2, Cu1 and Cu2, a coarser mesh of k-points may change the gradient by up to a quarter, or by 0.04 × 10²¹ V/m² where it is small.", "Where the asymmetry is near 1, Vzz's sign and axis say little."]}, "run_times": {"this_property": ["r²SCAN single point with electric field gradients (10 atoms, 1,920 k-points): 2.2 min on 16 vCPUs (Intel Xeon).", "r²SCAN single point with electric field gradients on a coarser k-mesh as a check (10 atoms, 960 k-points): 40 s on 16 vCPUs (Intel Xeon).", "r²SCAN single point (10 atoms, 450 k-points): 16 s on 16 vCPUs (AMD EPYC).", "Together these used 50 vCPU-minutes."]}}